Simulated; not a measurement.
{"formula": "Zn2P2S6", "space_group": "C2/m", "property": "one free layer's structure and bands, and the energy to peel it off the crystal", "method": {"name": "r²SCAN+rVV10, with HSE06 for the gap that is marked so", "program": "dft", "known_error": "In our tests its exfoliation energies lay within the wide scatter of measurements for three crystals and 35% under the one measurement for a fourth, the gaps of 11 monolayers were on average a fifth narrower than tunnelling spectra give on a substrate (which itself narrows them), and the ionisation energies of three dichalcogenides were within 0.15 eV of the usual values on a substrate, so that with the narrow gaps their affinities came out 0.4 to 0.6 eV too large, while wide-gap BN's ionisation energy was 1.5 eV too small. Those tests were all without HSE06."}, "notes": ["The layer's values leave out spin–orbit coupling.", "The layer was relaxed with about 14 Å of vacuum between its images, keeping its symmetry, and wasn't tested for distortions or unstable vibrations. Its cell is converged to about 0.3% by its stress, with any steps made between relaxations in fixed cells.", "The space group and the ground state are the bulk crystal's, as are the sizes of the errors in the later notes, though their warnings about the method hold for the layer too.", "The remaining notes are on the crystal's structure and ground state.", "The gap in r²SCAN+rVV10 is typically 20 to 30% too narrow, by our tests."], "caution": "Some of these results are doubtful; see the notes after them.", "structure": {"free_layer": {"layer_group_in_its_standard_setting": "p-31m", "cell": {"a": 5.945, "b": 5.945, "gamma": 120.0}, "columns": ["element", "x", "y", "height_Å"], "atoms": [["Zn", 0.3333, 0.6667, 0.0], ["Zn", 0.6667, 0.3333, 0.0], ["P", 0.0, 0.0, -1.096], ["P", 0.0, 0.0, 1.096], ["S", 0.0, 0.6693, -1.599], ["S", 0.3307, 0.3307, -1.599], ["S", 0.6693, 0.0, -1.599], ["S", 0.0, 0.3307, 1.599], ["S", 0.3307, 0.0, 1.599], ["S", 0.6693, 0.6693, 1.599]], "relaxed_in": "r²SCAN+rVV10"}, "bulk_crystal": {"cell": {"a": 5.945, "b": 10.297, "c": 6.757, "beta": 106.93}, "sites": [["Zn", "4g", 0, 0.1674, 0], ["P", "4i", 0.4434, 0, 0.8303], ["S", "4i", 0.2505, 0, 0.2462], ["S", "8j", 0.2474, 0.3345, 0.2474]], "relaxed_in": "r²SCAN+rVV10", "starting_structure": "a calculated one from the Materials Project"}}, "values": {"exfoliation_energy_meV_per_Å2": 16.6, "exfoliation_energy_meV_per_atom": 51, "layer_band_gap_eV": 2.72, "layer_gap_is_direct": false, "layer_least_direct_gap_eV": 2.94, "layer_valence_top_at": "K", "layer_conduction_bottom_at": "Γ", "layer_band_gap_hse06_eV": 3.39, "layer_ionisation_energy_eV": 6.34, "layer_electron_affinity_eV": 3.63, "layer_magnetic_order": "none", "layer_thickness_between_outermost_nuclei_Å": 3.2, "layer_strain_when_freed_percent": 0.0, "layer_spacing_in_the_crystal_Å": 6.46, "shortest_contact_between_layers_Å": 3.78}, "ground_state": {"method": "r²SCAN+rVV10", "program": "dft", "energy_above_hull_meV_per_atom": 0, "magnetic_order": "none"}, "notes_on_the_results": {"notes": ["Where the edges lie is less sure than the gap, since other valleys may come close.", "In HSE06, by the DFT code, at the same positions and without spin–orbit coupling, the layer's gap is 3.39 eV, indirect by 0.25 eV. The crystal's gap in HSE06 is 3.18 eV.", "The shortest contact between the crystal's layers is P–S, which may be partly a chemical bond, unlike those in the van der Waals crystals of our tests."]}, "run_times": {"this_property": ["r²SCAN+rVV10 single point, 8 runs (10 atoms): from 8 s to 36 s (both of those: 80 k-points) on 4 vCPUs, summing to 2.4 min.", "r²SCAN+rVV10 relaxation in a fixed cell (10 atoms, 16 k-points, cell with vacuum, 3 steps): 72 s on 4 vCPUs (Intel Xeon).", "r²SCAN+rVV10 single point with band energies, 6 runs (10 atoms, 16 k-points, cell with vacuum): from 11 s to 44 s (both of those: bands at 14 k-points) on 4 vCPUs, summing to 2.4 min.", "HSE06 single point with band energies, 2 runs (10 atoms): 44 s (48 k-points, bands at 6 k-points) and 88 s (32 k-points, bands at 3 k-points, cell with vacuum) on 16 vCPUs (AMD EPYC).", "Together these used 59 vCPU-minutes."]}}